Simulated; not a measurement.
{"material": "amorphous In₃₈Sn₃₄W₁₈Si₁₀ oxide", "nominal_atomic_percent": {"In": 12.71, "O": 66.56, "Si": 3.34, "Sn": 11.37, "W": 6.02}, "how_its_cells_were_made": "The learned potential PET-MAD-S 1.6 cooled 6 melts of about 98 atoms (starting temperature 3200 to 3700 K) at 71 to 82 K/ps, with its pressure corrected to DFT's, to 45% of their starting temperature, and then to 300 K in a few ps. VASP, in r²SCAN+rVV10 without spin, then relaxed each glass's atoms and volume at 0 K. Springs kept the hot anions from pairing. So fast a quench leaves more disorder than a real glass has, and the composition may really crystallise or unmix.", "cell": "Number 3 of 6. One cell's values scatter about the glass's.", "atoms_in_the_cell": {"In": 12, "O": 66, "Si": 4, "Sn": 11, "W": 6}, "structure": {"method": "A learned potential's quench, last relaxed in r²SCAN+rVV10 by our DFT code.", "cubic_cell_side_angstrom": 11.008, "positions_angstrom": {"In": [[9.33, 6.24, 0.77], [7.34, 6.27, 4.08], [4.88, 3.51, 4.03], [3.42, 6.19, 5.95], [6.37, 1.81, 0.8], [4.34, 7.29, 2.55], [1.56, 1.54, 9.44], [8.65, 9.32, 5.96], [4.68, 1.13, 7.39], [10.88, 0.6, 3.73], [10.73, 7.09, 8.27], [9.69, 4.76, 5.83]], "O": [[2.87, 3.43, 9.52], [5.55, 8.95, 2.28], [2.79, 0.44, 2.79], [9.04, 1.79, 4.25], [6.95, 4.83, 8.51], [2.8, 3.74, 4.44], [10.84, 0.49, 9.51], [10.43, 9.8, 4.84], [3.27, 8.35, 9.79], [1.67, 7.37, 6.41], [8.53, 1.34, 1.36], [4.54, 7.71, 4.77], [1.27, 6.37, 9.55], [10.15, 7.98, 6.49], [7.54, 10.84, 4.81], [5.04, 10.22, 4.52], [5.45, 5.5, 3.05], [5.51, 9.51, 9.65], [2.08, 1.95, 0.72], [1.4, 1.15, 5.02], [10.97, 8.77, 9.61], [0.24, 3.53, 5.18], [0.15, 7.2, 1.1], [9.03, 10.15, 10.88], [1.13, 10.0, 7.17], [2.68, 6.39, 3.75], [6.77, 0.79, 7.21], [5.03, 6.61, 0.5], [10.61, 10.68, 1.95], [8.92, 9.85, 8.42], [4.26, 2.63, 2.29], [6.48, 2.69, 5.16], [7.01, 8.39, 4.67], [5.13, 5.02, 5.6], [0.36, 3.34, 9.99], [6.64, 1.06, 9.9], [7.83, 5.82, 6.08], [7.02, 3.42, 2.11], [9.83, 4.28, 1.21], [4.39, 0.69, 0.64], [3.38, 0.64, 8.93], [6.91, 7.34, 9.27], [2.41, 4.56, 6.8], [10.98, 6.53, 3.73], [5.47, 3.64, 0.07], [8.44, 3.13, 6.68], [1.41, 2.47, 7.5], [7.71, 6.54, 2.05], [5.27, 3.07, 7.71], [8.79, 4.63, 3.95], [1.55, 4.81, 1.81], [7.66, 5.22, 10.84], [4.71, 7.63, 7.26], [10.79, 5.14, 7.53], [6.19, 0.63, 2.61], [4.11, 10.11, 6.69], [3.72, 1.73, 5.66], [9.26, 6.41, 9.54], [2.46, 7.66, 1.61], [10.89, 2.41, 2.59], [9.36, 0.61, 6.59], [2.08, 9.42, 4.59], [8.15, 9.86, 2.27], [1.96, 10.09, 0.09], [6.8, 9.25, 7.07], [4.15, 5.75, 8.8]], "Si": [[9.15, 10.83, 1.35], [3.34, 1.47, 1.67], [7.71, 5.95, 9.39], [10.07, 10.14, 9.59]], "Sn": [[4.97, 7.39, 9.53], [6.63, 4.22, 6.63], [3.19, 0.07, 4.67], [1.41, 4.51, 8.62], [1.52, 8.12, 10.81], [8.94, 3.11, 2.65], [6.29, 5.16, 1.24], [3.77, 10.31, 10.33], [4.73, 4.0, 9.34], [0.57, 3.28, 0.95], [7.1, 10.5, 8.85]], "W": [[0.85, 8.92, 5.87], [5.28, 8.84, 6.04], [1.28, 6.4, 2.59], [8.05, 1.47, 5.85], [6.59, 10.06, 3.25], [1.81, 2.94, 5.72]]}}, "density": {"method": "The volume that VASP's r²SCAN+rVV10 gave after the learned potential's quench.", "known_error": "It was 4% from the measured density (root mean square) in 45 oxide glasses and dense films.", "g_per_cm3": 6.17}, "thermal_conductivity": {"method": "Calculated by the harmonic theory of Allen and Feldman, in r²SCAN+rVV10 without spin, by our plane-wave PAW DFT code. That relaxed the cell's atoms again at its volume, to 0.003 eV/Å, and found its force constants by perturbation theory, at 500 eV and Γ. They were interpolated to 4×4×4 wavevectors, with the long-ranged forces of the Born charges. A mode's diffusivity sums its couplings to the others by the heat flux, and we gave that sum's delta function a Gaussian's standard deviation of 1.1 meV, which is four spacings of the lower half of the modes. The modes have Bose–Einstein statistics, and the structure is frozen at every temperature. Anharmonicity, the long free paths of sound waves, any electrons' heat and a film's interfaces are left out.", "known_error": "It usually reads low, and it failed its check on films. For about 55 bulk oxide glasses at room temperature, it gave a median 0.8 of the measured value, and 0.65 to 1.1 for eight in ten. About a quarter of those were measured as diffusivities, which we multiplied by our own heat capacities. For 19 oxide and nitride films the median was 0.8 too, but that range was 0.5 to 1.6, and it predicted the changes between one laboratory's films no better than assuming none. In–Zn and In–Ga–Zn oxides read 0.45 to 0.75, and no oxide of Hf or Zr could be checked. Other temperatures are nearly unchecked, and the cold values can be much lower still, as Si₃N₄'s was at 100 K.", "at_300_k_w_per_m_k": 0.677, "along_x_y_and_z_at_300_k_w_per_m_k": [0.67, 0.678, 0.682], "by_temperature_w_per_m_k": {"100 K": 0.394, "150 K": 0.511, "200 K": 0.587, "250 K": 0.64, "300 K": 0.677, "400 K": 0.723, "500 K": 0.749, "600 K": 0.765}}, "dielectric_response": {"method": "Perturbation theory in r²SCAN+rVV10 by our DFT code, on a shifted 2×2×2 mesh, with the ions' part from the harmonic modes at Γ. One soft mode can dominate that part in a cell.", "known_error": "These weren't themselves checked against measurements. In 356 oxide cells both constants were a median 2% above those of a method in VASP, whose static constant erred by about 25% against measured oxides. That one was 1.6 to 1.8 times too high for five of nine films with much La or Zr, and only 0.4 to 0.6 of the four highest measured constants, those of Nb₂O₅, SrTa₂O₆, LaLuO₃ and a bismuth borate.", "electronic_dielectric_constant": 3.92, "static_dielectric_constant": 14.2, "mean_born_charges_e": {"In": 3.5, "O": -2.03, "Si": 3.51, "Sn": 4.03, "W": 5.57}}, "run_times": ["r²SCAN+rVV10 relaxation, perturbation theory with a field and Allen–Feldman sums in our DFT code (99 atoms): 751 s on 16 vCPUs (Intel Xeon)."]}